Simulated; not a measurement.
{"fragment": "Al(C2H5)3", "formula": "AlC6H15", "covered_by": "Ni*, 21 in the cell, or 22.4 a nm²", "face": "NiAl(110)", "about": "Part of a network of reactions for the thermal atomic layer deposition of NiAl on itself. The slab was cut from the crystal at rev-vdW-DF2's lattice (a = 2.881 Å), and is 6.2 Å thick, with its lowest 50% of atoms held and Al and Ni outermost. In rev-vdW-DF2 it had the lowest surface energy of 8 endings of 5 low-index faces that aren't polar, each in its smallest cell, at chemical potentials midway between those of the film's equilibria with its two neighbouring solids. In rev-vdW-DF2's tests of this slab with Cl, CO and an adatom, a finer k-mesh than the energies' moved an energy of adsorption by up to 0.02 eV (1.2%), a wider cell (where the site was the same) by 0.01 eV (1.1%), and more held layers by 0.04 eV (2.9%), where the percentages are of those energies' mean size.", "method": "Plane-wave PAW DFT in our DFT code. rev-vdW-DF2 made the structures and vibrations, from starts that learned potentials proposed, and r²SCAN+rVV10, optB88-vdW and RPBE are single points on those structures. optB88-vdW is close kin to rev-vdW-DF2, so their agreement shows little. RPBE has no dispersion, so it binds large fragments too weakly, to the slab and to each other. A star marks what is adsorbed. Energies are electronic, with no zero-point energy unless they say so. PET-MAD ran with D3 dispersion. The slab is Al32Ni32, with its lowest 32 atoms held, in a cell of 0.94 nm² by 27.5 Å, with a dipole correction. Its k-mesh is 2×2 shifted for structures and 3×3 for energies, which are extrapolated from a Gaussian smearing of 0.2 eV. Each energy had a search for lower electronic states. rev-vdW-DF2's also tested for a magnet, and the other methods have spin only where it found one. In a bond or a structure the slab's atoms are marked (s) and the layer's (l), and z is from the slab's highest atom under the layer alone. Atoms count as bonded within 1.22 times the sum of their covalent radii plus 0.1 Å, and hollows of different stacking aren't told apart. The layer serves as the surface. Its atoms stay near their places in the lowest arrangement found in which all touch the slab, and none of the slab's moves by over about 1.8 Å. Each energy is taken against that layer alone. Whatever the equation names is added to the whole layer. Whether such a layer would form, or last at a process's temperature, isn't tested here.", "the_layer_alone_in_rev-vdW-DF2": {"copies_by_their_bonds": {"Ni to 1 Al and 1 Ni": 8, "Ni to 2 Al and 1 Ni": 6, "Ni to 1 Al": 4, "Ni to 2 Al and 2 Ni": 2, "Ni to 1 Ni": 1}, "contacts_of_bonding_length_between_copies": {"Ni–Ni": 63}}, "known_errors": ["Against 9 binding energies of H, O and small molecules on Ru, Rh and Ir, derived from measurements, the mean absolute error was 0.33 eV (29% of the mean size) in rev-vdW-DF2, 0.49 (43%) in r²SCAN+rVV10, 0.33 (29%) in optB88-vdW and 0.29 (25%) in RPBE. In rev-vdW-DF2, all of them were too strong. RPBE's error is mostly that of NH₃ and two alkanes, which it binds too weakly or not at all. In rev-vdW-DF2, 7 differences between them of over 0.2 eV (0.61 on average) were 25% off, and 100% had the right sign. So rev-vdW-DF2 missed our pass mark (0.2 eV and 25%, with differences under 50% off and 85% right in sign). Trends between faces are barely tested. No measured case had a halogen, a precursor or a large ligand, or was on Mo or a compound.", "In all 26 whole reactions that were checked against tabulated enthalpies (of metal halides, carbonyls and RuO₄), all four methods put the way from the gaseous precursor to the film too far uphill, by a mean 1.6 to 1.9 eV a molecule (47% to 57% of the mean size). Their spread doesn't show this error, and how it's shared among the steps is unknown.", "That check is of clean faces. Among spectators only two values were checked, water's binding among O on Ru and CO's barrier to burning among O on Rh (with 0.44 of a layer, against the measured 0.5), and the mean absolute error was 0.18 eV (20% of the mean size) in rev-vdW-DF2, 0.33 (37%) in r²SCAN+rVV10, 0.18 (21%) in optB88-vdW and 0.27 (30%) in RPBE. These are too few for a pass.", "A lower arrangement may exist. A fragment that is no step's reactant has seldom had such a start.", "Of 161 random states and tops on covered faces, a search twice as long from another seed found one lower by over 0.1 eV for 29 (18%), by 1.12 eV at most, and only a higher one for 25. It found one for 1 of the 2 that had none.", "In 14 random cases with no spin in the narrower cells, VASP's r²SCAN+rVV10 gave the saddles' heights over their two ends within 0.008 eV of this program's on average (1.0% of their mean size), and 0.04 eV at worst."], "search": "The learned potential PET-MAD relaxed 112 starts, and then 96 changes to the lowest. The starts brought the free molecule down onto the layer, and as that could bond its centre to the surface, 72 more were docked. Another learned potential relaxed the lowest again, with more starts. DFT relaxed 5 of the proposed structures.", "outcome": "No minimum was found in which it and the layer both stay whole. In rev-vdW-DF2 the lowest of the starts that broke gave Al(C2H5)2* + C2H5*.", "run_times": ["a search for a fragment's layers with the learned potential PET-MAD (86 atoms): 1,406 s on 16 vCPUs (AMD EPYC).", "anneals by molecular dynamics, and relaxations with a learned potential, and not DFT (85 atoms): 86 s on one shared H100.", "relaxations with a learned potential, and not DFT, 2 runs (85 to 107 atoms): 1 to 27 s each on one shared H100.", "rev-vdW-DF2 relaxation of a slab in our DFT code, 9 runs (85 to 107 atoms): 142 to 669 s each on 16 vCPUs (AMD EPYC, Intel Xeon).", "rev-vdW-DF2 single point on a slab in our DFT code, with a search for lower electronic states, 3 runs (85 atoms): 185 to 504 s each on 16 vCPUs (AMD EPYC).", "a search for a fragment's poses with the learned potential PET-MAD (107 atoms): 2,589 s on 16 vCPUs (AMD EPYC).", "r²SCAN+rVV10 single point on a slab in our DFT code, with a search for lower electronic states (85 atoms): 2,721 s on 16 vCPUs (Intel Xeon).", "optB88-vdW single point on a slab in our DFT code, with a search for lower electronic states (85 atoms): 2,156 s on 16 vCPUs (Intel Xeon).", "RPBE single point on a slab in our DFT code, with a search for lower electronic states (85 atoms): 1,412 s on 16 vCPUs (Intel Xeon)."]}